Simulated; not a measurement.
{"formula": "Au2AgGa", "space_group": "P2_1/c", "property": "relaxed structure and formation energy", "method": {"name": "r²SCAN", "program": "dft", "known_error": "On alloys and other crystals with few anions or none in our tests, it missed measured formation enthalpies by 0.05 eV per atom and volumes by 1.5% on average. Its competing phases and elements may have used any of our builds. Put on one zero, their energies agreed within 0.13 meV per atom in nine of ten, but about one magnetic run in fifty ended in another state."}, "notes": ["A learned potential took the relaxation's first steps, and DFT finished it. No distortion of lower symmetry was looked for, except any that an order of spins or orbitals brings, so the crystal may be unstable against one.", "The values with spin–orbit coupling rest on a further run, with no atom moved. All the others leave it out.", "The hull is built from a list of measured and predicted phases of these elements, in the same method. Most of those were relaxed by a learned potential and then loosely by DFT, which in a few left the potential's cell as it was.", "In our tests the cohesive energies of 22 transition metals missed by 0.4 eV per atom on average, and a compound carries its elements' errors in proportion.", "The states at the Fermi level are averaged over about 0.1 eV.", "A label such as Au1 counts that element's sites, in the structure's order.", "The formation energy is relative to fcc Au, fcc Ag and α-Ga.", "Our list of phases has no other structure of this formula, so none was compared."], "structure": {"cell": {"a": 9.418, "b": 5.92, "c": 4.969, "beta": 91.38}, "sites": [["Au", "4e", 0.1129, 0.1088, 0.3512], ["Au", "4e", 0.3669, 0.6261, 0.07], ["Ag", "4e", 0.3804, 0.1316, 0.0776], ["Ga", "4e", 0.1421, 0.5825, 0.3694]], "relaxed_in": "r²SCAN", "before_relaxation": {"source": "a calculated one from the Alexandria database", "space_group": "P2_1/c", "cell": {"a": 9.354, "b": 6.034, "c": 5.034, "beta": 90.65}, "sites": [["Au", "4e", 0.1113, 0.1245, 0.3708], ["Au", "4e", 0.3664, 0.6253, 0.0688], ["Ag", "4e", 0.378, 0.1308, 0.075], ["Ga", "4e", 0.1389, 0.5996, 0.3915]]}}, "values": {"formation_energy_eV_per_atom": -0.093, "energy_above_hull_meV_per_atom": 55, "cohesive_energy_eV_per_atom": 3.23, "band_gap_eV": 0.0, "states_at_fermi_level_per_eV_per_atom": 0.28, "unenhanced_sommerfeld_coefficient_mJ_per_K2_per_mol_of_atoms": 0.66, "density_g_per_cm3": 13.71, "volume_Å3_per_atom": 17.31, "magnetic_order": "none", "formation_energy_with_spin_orbit_eV_per_atom": -0.096, "band_gap_with_spin_orbit_eV": 0.0, "states_at_fermi_level_with_spin_orbit_per_eV_per_atom": 0.29, "dimensions_of_bonding": 3, "is_polar": false, "nearest_neighbours_Å": {"Au–Ga": 2.62, "Ag–Ga": 2.76}, "neighbours": {"Au1": "6 Ga at 2.62 to 3.35 Å, 2 Ag at 2.89 and 3.14 Å and 4 Au (1 at 2.92, 1 at 2.95 and 2 at 2.99 Å)", "Au2": "2 Ga at 2.63 and 2.89 Å, 4 Au (2 at 2.89, 1 at 2.95 and 1 at 3.01 Å) and 6 Ag at 2.89 to 3.00 Å [anticuboctahedron]", "Ag": "1 Ga at 2.76 Å, 3 Ag (2 at 2.85 and 1 at 2.86 Å) and 8 Au at 2.89 to 3.14 Å [anticuboctahedron]", "Ga": "8 Au at 2.62 to 3.35 Å, 1 Ag at 2.76 Å and 3 Ga (1 at 3.16 and 2 at 3.18 Å)"}, "lowest_mixture_of_other_formulas": [{"formula": "AgAu", "space_group": "P4/mmm", "share_of_atoms": 0.5, "formation_energy_eV_per_atom": -0.079, "structure_is_by_analogy": true}, {"formula": "AuGa", "space_group": "Pnma", "share_of_atoms": 0.5, "formation_energy_eV_per_atom": -0.219, "structure_is_from": "the Materials Project"}], "energy_above_that_mixture_meV_per_atom": 55}, "notes_on_the_results": {"notes": ["No lower state came from starting with parallel spins.", "Its electrons could fill whole bands, but these overlap the next by at least 1.52 eV."]}, "run_times": {"relaxation_and_ground_state": ["The learned potential PET-MAD, first guess at the structure, which DFT may not use (16 atoms): 20 s on 4 vCPUs (Intel Xeon).", "r²SCAN single point, 2 runs (16 atoms): 25 s (120 k-points, light settings) and 31 s (36 k-points, spin-polarised) on 4 vCPUs (Intel Xeon).", "r²SCAN single point, 3 runs (16 atoms): from 12 s (120 k-points, spin-polarised, light settings) to 26 s (336 k-points) on 16 vCPUs (Intel Xeon), summing to 52 s.", "r²SCAN relaxation, 2 runs (16 atoms, 6 steps): 26 s (144 k-points) and 52 s (336 k-points) on 16 vCPUs (Intel Xeon).", "r²SCAN single point with band energies (16 atoms, 180 k-points, bands at 243 k-points): 72 s on 16 vCPUs (Intel Xeon).", "r²SCAN single point with density of states (16 atoms, 72 k-points, 576-point k-mesh for the density of states): 35 s on 16 vCPUs (Intel Xeon).", "r²SCAN+SOC single point with density of states (16 atoms, 72 k-points, 576-point k-mesh for the density of states): 85 s on 16 vCPUs (Intel Xeon).", "Together these used 91 vCPU-minutes."]}}